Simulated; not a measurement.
{"formula": "SmMn4Co8", "space_group": "I4/mmm", "property": "Bader charges", "method": {"name": "r²SCAN, with Bader's analysis of the density", "program": "our DFT code", "known_error": "In our tests on ten compounds of lanthanides with 4f in the core, our DFT code's charge on the lanthanide was 0.03 to 0.08 e higher than VASP's, and no other element's differed by more."}, "notes": ["Sites are numbered by element in the order of the structure's list, and are given only where an element's atoms differ by 0.05 e or more.", "A Bader charge is not an oxidation state: in a salt it's usually smaller, and in an alloy it also counts how the atoms share the space.", "Our own script averages the atoms' charges, and gives any maximum of the density on a bond between two like atoms of a non-metal or metalloid to those atoms.", "Electrons between the atoms, as in an electride, count as an atom's unless the density has a maximum there.", "The remaining notes are on the crystal's structure and ground state.", "Sm is calculated as trivalent, with its 4f electrons held in the core, so their moment and levels are left out. Its PAW file is pslibrary's, regenerated with an added f projector that was set by agreement with VASP.", "r²SCAN puts the magnetic metals Cr, Fe and Co too low in energy beside many of their compounds, so one that has been made can seem unstable, most of all where that element is among its competing phases.", "r²SCAN can give a metal moments that are too large, or that the real one lacks, and can choose the wrong order."], "structure": {"cell": {"a": 8.273, "c": 5.032}, "sites": [["Sm", "2a", 0, 0, 0], ["Mn", "8f", 0.25, 0.25, 0.25], ["Co", "8i", 0.3628, 0, 0], ["Co", "8j", 0.2742, 0.5, 0]], "relaxed_in": "r²SCAN", "starting_structure": "a calculated one from the Materials Project"}, "values": {"mean_charges_e": {"Sm": 1.51, "Mn": 0.19, "Co": -0.29}, "charges_of_unlike_sites_e": {"Co1": -0.18, "Co2": -0.39}, "mean_basin_volumes_Å3": {"Sm": 16.9, "Mn": 11.9, "Co": 13.5}}, "ground_state": {"method": "r²SCAN", "program": "our DFT code", "energy_above_hull_meV_per_atom": 209, "magnetic_order_without_4f_moments": "ferromagnetic"}, "run_times": {"this_property": ["Our DFT code, r²SCAN single point with Bader charges (13 atoms, 500 k-points, spin-polarised): 51 s on 16 vCPUs (AMD EPYC)."]}}